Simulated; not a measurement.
{"material": "amorphous HfAl₂O₅", "defect": "Ce in place of Al", "method": "These results are calculated by density functional theory, in the hybrid HSE06 unless a key names another functional. The film is modelled by 6 periodic cells, with no surface, which were chosen from 8 for a low energy and a wide gap. First the learned potential PET-MAD-S 1.6 quenched them from the melt at about 70 K/ps, with springs to keep hot anions from pairing. r²SCAN then aged each by keeping whichever of over 100 local disturbances lowered it, and r²SCAN+rVV10 relaxed it to zero stress. Plain r²SCAN then relaxed its atoms once more. Each site is a random Al atom of a cell. The film only relaxes about the defect, and isn't melted or annealed with it, so an impurity that was there during growth may be bonded otherwise. Our plane-wave PAW DFT code relaxed each charge at fixed volume and spin, first in r²SCAN (500 eV) from distorted starts and from the neighbouring charges' structures, and then in HSE06 (450 eV) from the best of those, at the k-point (¼, ¼, ¼), with Γ too for the band edges. Spin–orbit coupling and zero-point motion are left out. Charged cells have Kumagai and Oba's correction, and vertical levels that of Gake et al., both in our own code, with the film's dielectric constants from perturbation theory in r²SCAN, at Γ in one to three of its cells.", "known_error": "In our tests, mostly on vacancies, H and main-group guests in oxides and nitrides, a site's thermodynamic level in HSE06 moved by 0.05 eV in VASP at the same structures (root mean square), by 0.2 in a cell four times as large, and by 0.2 with 60% more starts, which moved a mean of six sites by 0.1. Most hardly moved, and a few by 1 eV or more. Those starts moved HSE06's vertical levels by 0.4 eV, and formation energies in both HSE06 and r²SCAN by 0.2, apart from two sites in Si₃N₄. Where we compared them, HSE06's gaps of such cells lay from about 1.5 eV under measured ones (SiO₂ and AlN) to about 1 over (Nb₂O₅), so whether a level near an edge is in a real film's gap isn't settled.", "check_against_measurements": "In HSE06, eleven vertical levels in amorphous oxides were 0.9 eV from measured absorption, photoemission and detrapping energies (root mean square), which misses our bar of 0.6, though an absorption also has the attraction that these leave out. The error in a change was 1.2 eV, against 2.1 for predicting none. HSE06's thermodynamic levels in two silicate glasses failed against redox potentials in melts: under 80% of pairs were in order, and changes were worse than predicting none. A melt compensates each charge and these cells don't, and the errors follow the defect's charge, by about 1 eV for each unit.", "definitions": "A level is the Fermi level at which two relaxed charges are equal in energy, whatever barrier lies between them. A vertical level keeps the atoms of its first charge, and has no attraction between electron and hole. Each method's edges are its own highest filled and lowest empty levels of the same cell with nothing added. They can be tail states, and they and the film's own traps can lie on the miscoordinated atoms that a fast quench leaves. U is the level at which a charge gains an electron less that at which it loses one. It is given only at sites where every carrier is on or beside the defect, and the spin on the Ce changes in both steps with no bond between anions made or broken, so its mean needn't be the difference of the mean levels. A carrier counts as spread if under about half of it lies in a sphere of 15 atoms' volume. So small a cell can't hold a shallow, hydrogen-like state. A state with no unpaired electron is spin-restricted. Each method has its own state of each charge, which is the lowest that it found, except that one with a spread carrier has to be 0.7 eV lower to count, and one with a carrier trapped elsewhere 0.5 eV. Charges that weren't tried can be lower, as the film itself can trap further carriers. A bond is any contact within 0.45 Å of the covalent radii's sum that no third atom bridges at over 80°. Formation energies have the Fermi level at the method's own valence edge, and exchange atoms with fcc Ce and fcc Al. They leave out what the glass itself gained, where undoing the defect shows a gain. If the Ce held all the change, its formal valence would be the charge plus 3. An atom's spin or share is that in its Voronoi cell.", "charges_tried": ["+1", "0", "−1"], "site": "6 of 6", "place_angstrom": [5.79, 10.55, 2.61], "bonds_of_the_Al_that_was_there_in_r2scan": "O at 1.72, O at 1.74, O at 1.75, O at 1.76 Å", "the_host_cells_atoms_by_number_of_bonds_in_r2scan": {"Al": {"4": 12, "5": 16}, "Hf": {"5": 1, "6": 6, "7": 6, "8": 1}, "O": {"2": 1, "3": 59, "4": 10}}, "structure_before_relaxing_made_from_the_r2scan_host": {"lattice_angstrom": [[10.791, 0.1, -0.042], [0.098, 10.955, 0.252], [-0.041, 0.252, 10.757]], "positions_angstrom": {"Al1": [6.26, 1.24, 0.0], "Al2": [2.2, 8.17, 2.0], "Al3": [8.25, 2.68, 8.55], "Al4": [1.73, 4.39, 8.65], "Al5": [5.03, 7.85, 1.93], "Al6": [6.22, 3.87, 6.17], "Al7": [8.32, 8.06, 10.44], "Al8": [5.21, 2.36, 2.54], "Al9": [2.79, 6.66, 9.93], "Al10": [7.37, 8.32, 4.0], "Al11": [9.44, 3.88, 0.47], "Al12": [7.8, 1.38, 5.52], "Al13": [8.97, 5.98, 2.09], "Al14": [10.79, 7.15, 8.44], "Al15": [3.87, 10.4, 11.01], "Al16": [1.21, 5.73, 1.28], "Al17": [8.58, 11.52, 2.58], "Al18": [5.78, 8.23, 9.68], "Al19": [8.44, 5.61, 4.8], "Al20": [10.71, 4.69, 6.47], "Al21": [3.26, 4.06, 3.18], "Al22": [4.01, 8.1, 4.74], "Al23": [6.09, 8.08, 6.47], "Al24": [4.8, 5.66, 8.22], "Al25": [1.66, 9.48, 9.8], "Al26": [0.92, 7.46, 5.62], "Al27": [5.47, 5.59, 3.84], "Hf28": [10.23, 8.89, 2.64], "Hf29": [9.37, 9.44, 5.95], "Hf30": [7.17, 10.64, 8.34], "Hf31": [10.33, 0.57, 7.71], "Hf32": [10.05, 2.88, 3.55], "Hf33": [2.32, 0.38, 2.7], "Hf34": [3.43, 1.25, 8.37], "Hf35": [2.83, 5.14, 5.9], "Hf36": [5.97, 4.76, 0.58], "Hf37": [10.67, 1.09, 0.13], "Hf38": [4.91, 0.54, 5.57], "Hf39": [1.71, 1.91, 5.59], "Hf40": [2.41, 3.09, 0.57], "Hf41": [7.77, 5.65, 8.47], "O42": [0.86, 5.72, 5.5], "O43": [2.72, 6.77, 0.94], "O44": [7.21, 1.45, 9.35], "O45": [5.57, 7.2, 4.8], "O46": [9.09, 5.53, 6.43], "O47": [10.81, 8.14, 6.98], "O48": [5.6, 0.9, 3.52], "O49": [2.68, 7.49, 5.71], "O50": [5.9, 4.79, 9.34], "O51": [7.29, 10.73, 6.12], "O52": [8.58, 4.13, 9.64], "O53": [1.34, 9.62, 2.91], "O54": [8.56, 1.6, 7.09], "O55": [5.67, 6.25, 2.12], "O56": [6.11, 2.66, 1.03], "O57": [10.48, 11.08, 5.95], "O58": [9.45, 4.78, 3.56], "O59": [13.15, 9.38, 0.61], "O60": [-0.23, 8.3, 4.61], "O61": [5.24, 0.49, 7.6], "O62": [3.12, 10.33, 9.27], "O63": [6.23, 6.52, 7.42], "O64": [3.43, 2.3, 2.33], "O65": [1.74, 5.21, 10.32], "O66": [4.63, 0.95, 10.21], "O67": [6.18, 8.89, 2.85], "O68": [10.48, 3.11, 5.49], "O69": [4.88, 9.38, 5.66], "O70": [2.99, 0.43, 4.6], "O71": [7.94, 4.74, 1.31], "O72": [0.72, 7.22, 2.28], "O73": [6.04, 8.93, 8.05], "O74": [3.65, 8.19, 3.02], "O75": [0.9, 1.64, 3.52], "O76": [6.84, 4.92, 4.86], "O77": [8.54, 1.55, 3.9], "O78": [2.66, 2.94, 9.29], "O79": [6.27, 2.23, 5.59], "O80": [9.27, 2.2, 1.54], "O81": [0.21, 5.32, 8.19], "O82": [8.55, 9.76, 3.69], "O83": [9.18, 7.19, 9.13], "O84": [7.08, 11.22, 1.61], "O85": [5.12, 3.91, 3.25], "O86": [10.29, 5.37, 1.04], "O87": [3.62, 1.88, 6.47], "O88": [7.38, 3.86, 7.48], "O89": [9.89, 10.69, 1.68], "O90": [5.02, 8.71, 0.38], "O91": [1.57, 3.71, 6.96], "O92": [3.66, 5.63, 4.08], "O93": [1.4, 7.78, 9.37], "O94": [8.26, 6.88, 3.54], "O95": [2.59, 3.49, 4.71], "O96": [9.1, 9.95, 7.92], "O97": [0.3, 10.55, 9.79], "O98": [7.71, 8.2, 5.74], "O99": [4.42, 7.06, 9.39], "O100": [9.05, 7.74, 1.29], "O101": [0.27, 3.23, 10.95], "O102": [1.8, 1.01, 0.75], "O103": [1.81, 4.34, 2.19], "O104": [6.94, 6.92, 10.24], "O105": [2.96, 5.63, 8.12], "O106": [7.37, 9.47, 10.03], "O107": [9.83, 1.94, 9.12], "O108": [1.49, 0.99, 7.46], "O109": [4.17, 10.64, 2.01], "O110": [4.07, 4.28, 0.65], "O111": [4.7, 4.6, 6.67], "Ce112": [5.79, 10.55, 2.61]}}, "gap_in_hse06_ev": 5.51, "gap_in_r2scan_ev": 4.44, "levels": [{"charges": "+1/0", "above_valence_edge_in_hse06_ev": 2.86, "below_conduction_edge_in_hse06_ev": 2.65, "above_valence_edge_in_r2scan_ev": 2.4}, {"charges": "0/−1", "above_valence_edge_in_hse06_ev": 4.52, "below_conduction_edge_in_hse06_ev": 0.99, "above_valence_edge_in_r2scan_ev": 3.7, "notes_on_hse06": ["Here a carrier lies mainly on the film's atoms beyond the defect's first neighbours at charge −1, in a trap that the film has anyway or that the defect made."]}], "vertical_levels": [{"from_charge": "+1", "to_charge": "0", "above_valence_edge_in_hse06_ev": 4.27, "below_conduction_edge_in_hse06_ev": 1.23}, {"from_charge": "0", "to_charge": "+1", "above_valence_edge_in_hse06_ev": 1.55, "below_conduction_edge_in_hse06_ev": 3.95}], "states_in_hse06": [{"charge": "+1", "unpaired_electrons": 0, "lowest_of_the_charges_tried_at_fermi_levels": "below 2.86 eV", "formation_energy_in_r2scan_ev": -0.33, "correction_included_in_hse06_ev": 0.36, "bonds_of_the_added_Ce": "O at 1.98, O at 2.11, O at 2.11, O at 2.22, O at 2.68, O at 2.71, O at 2.82, O at 2.96 Å", "unpaired_electrons_tried_in_either_method": [0], "starts": {"HSE06": 2, "r²SCAN": 8}, "largest_force_ev_per_angstrom": 0.025, "relaxed_positions_of_atoms_that_moved_over_0.15_angstrom": {"Al5": [4.7, 7.4, 1.6], "Al10": [7.35, 7.92, 4.01], "Al12": [7.93, 1.13, 5.5], "Al17": [8.53, 11.77, 2.34], "Al19": [8.55, 5.4, 4.81], "Al22": [4.06, 7.77, 4.63], "Al27": [5.54, 5.45, 3.81], "Hf29": [9.27, 9.3, 5.93], "Hf32": [9.99, 2.74, 3.69], "Hf36": [6.07, 4.64, 0.48], "O43": [2.99, 6.86, 0.96], "O45": [5.74, 7.07, 4.68], "O51": [7.15, 10.59, 6.12], "O54": [8.33, 1.44, 7.22], "O55": [5.54, 5.93, 2.03], "O57": [9.88, 11.22, 5.82], "O58": [9.56, 4.62, 3.54], "O67": [6.4, 8.2, 2.49], "O69": [4.98, 9.25, 5.37], "O76": [6.92, 4.76, 4.81], "O77": [8.38, 1.51, 3.76], "O79": [6.35, 2.1, 5.62], "O82": [8.39, 9.44, 3.74], "O85": [5.02, 3.8, 3.42], "O94": [8.47, 6.69, 3.59], "O98": [7.74, 8.01, 5.79], "O103": [1.91, 4.44, 2.15], "O108": [1.39, 0.92, 7.32], "O109": [4.0, 10.71, 1.96], "O110": [4.15, 4.13, 0.52], "Ce112": [5.76, 10.03, 2.89]}}, {"charge": "0", "unpaired_electrons": 1, "carriers": "on or beside the defect", "lowest_of_the_charges_tried_at_fermi_levels": "above 2.86 eV and below 4.52 eV", "formation_energy_in_r2scan_ev": 2.07, "bonds_of_the_added_Ce": "O at 2.16, O at 2.20, O at 2.22, O at 2.25, O at 2.76, O at 2.76, O at 2.87, O at 2.96 Å", "atoms_with_most_spin": [{"atom": "Ce112", "spin": 0.98}], "other_minima": [{"uncorrected_energy_over_this_in_hse06_ev": 0.05, "unpaired_electrons": 1}], "unpaired_electrons_tried_in_either_method": [1], "starts": {"HSE06": 5, "r²SCAN": 14}, "largest_force_ev_per_angstrom": 0.027, "relaxed_positions_of_atoms_that_moved_over_0.15_angstrom": {"Al5": [4.81, 7.42, 1.68], "Al10": [7.34, 7.87, 3.96], "Al12": [7.92, 1.13, 5.51], "Al17": [8.56, 11.79, 2.33], "Al19": [8.56, 5.4, 4.81], "Al22": [4.04, 7.82, 4.66], "Al27": [5.5, 5.44, 3.85], "Hf29": [9.25, 9.29, 5.91], "Hf32": [9.99, 2.72, 3.71], "Hf36": [6.06, 4.64, 0.48], "O43": [2.99, 6.85, 0.96], "O45": [5.7, 7.07, 4.71], "O48": [5.43, 1.01, 3.66], "O51": [7.16, 10.58, 6.12], "O54": [8.34, 1.43, 7.23], "O55": [5.44, 5.82, 2.04], "O57": [9.88, 11.21, 5.82], "O58": [9.55, 4.59, 3.54], "O67": [6.44, 8.0, 2.44], "O68": [10.42, 3.05, 5.63], "O69": [4.93, 9.25, 5.46], "O76": [6.92, 4.78, 4.81], "O77": [8.37, 1.5, 3.76], "O79": [6.37, 2.1, 5.67], "O82": [8.4, 9.42, 3.71], "O85": [4.99, 3.78, 3.51], "O94": [8.55, 6.69, 3.61], "O98": [7.72, 8.0, 5.75], "O101": [0.29, 3.27, 10.78], "O103": [1.93, 4.44, 2.15], "O108": [1.38, 0.9, 7.33], "O109": [3.96, 10.72, 1.95], "O110": [4.15, 4.11, 0.42], "Ce112": [5.85, 10.03, 2.86]}}, {"charge": "−1", "unpaired_electrons": 2, "carriers": "some trapped elsewhere in the film", "lowest_of_the_charges_tried_at_fermi_levels": "above 4.52 eV", "formation_energy_in_r2scan_ev": 5.77, "correction_included_in_hse06_ev": -0.05, "bonds_of_the_added_Ce": "O at 2.19, O at 2.22, O at 2.25, O at 2.26, O at 2.73, O at 2.78, O at 2.80, O at 3.04 Å", "atoms_with_most_spin": [{"atom": "Ce112", "spin": 0.98}, {"atom": "Hf32", "spin": 0.33, "from_the_added_atom_angstrom": 5.4, "bonds": "O at 1.90, O at 2.00, O at 2.05, O at 2.06, O at 2.40 Å"}, {"atom": "Al12", "spin": 0.32, "from_the_added_atom_angstrom": 4.0, "bonds": "O at 1.77, O at 1.78, O at 1.84, O at 1.95 Å"}], "other_minima": [{"uncorrected_energy_over_this_in_hse06_ev": 0.12, "unpaired_electrons": 2}], "unpaired_electrons_tried_in_either_method": [2], "starts": {"HSE06": 3, "r²SCAN": 14}, "failed_starts_in_either_method": {"It passed its time limit.": 1}, "largest_force_ev_per_angstrom": 0.051, "relaxed_positions_of_atoms_that_moved_over_0.15_angstrom": {"Al5": [4.87, 7.44, 1.65], "Al8": [5.07, 2.28, 2.61], "Al10": [7.43, 7.76, 3.94], "Al12": [7.69, 1.28, 5.46], "Al13": [8.9, 6.02, 1.91], "Al17": [8.49, 11.72, 2.15], "Al19": [8.54, 5.17, 4.84], "Al20": [10.76, 4.61, 6.62], "Al22": [4.05, 7.74, 4.66], "Al27": [5.52, 5.43, 3.82], "Hf29": [9.29, 9.32, 5.85], "Hf31": [10.23, 0.67, 7.54], "Hf32": [9.83, 2.29, 4.2], "Hf36": [5.99, 4.55, 0.53], "Hf39": [1.82, 1.96, 5.69], "O43": [3.1, 6.91, 0.95], "O45": [5.75, 7.07, 4.66], "O46": [9.11, 5.38, 6.5], "O48": [5.35, 1.0, 3.71], "O51": [7.11, 10.63, 6.05], "O54": [8.26, 1.41, 7.21], "O55": [5.47, 5.83, 2.03], "O56": [6.07, 2.54, 1.16], "O57": [10.03, 11.22, 5.72], "O58": [9.5, 4.13, 3.85], "O61": [5.16, 0.41, 7.7], "O64": [3.3, 2.33, 2.4], "O65": [1.77, 5.36, 10.42], "O67": [6.52, 7.98, 2.42], "O68": [10.58, 2.82, 6.04], "O69": [4.9, 9.18, 5.51], "O70": [2.95, 0.39, 4.74], "O72": [0.83, 7.27, 2.12], "O74": [3.82, 8.21, 2.98], "O75": [0.89, 1.59, 3.79], "O76": [6.84, 4.76, 4.87], "O77": [8.2, 1.21, 3.58], "O79": [6.16, 2.14, 5.73], "O80": [9.12, 2.14, 1.09], "O82": [8.48, 9.28, 3.69], "O84": [7.06, 11.09, 1.44], "O85": [5.0, 3.79, 3.42], "O91": [1.69, 3.77, 7.08], "O92": [3.72, 5.74, 4.17], "O94": [8.56, 6.46, 3.59], "O98": [7.76, 8.0, 5.74], "O102": [1.65, 1.06, 0.88], "O103": [1.94, 4.47, 2.18], "O107": [9.81, 2.01, 8.97], "O109": [3.98, 10.7, 2.02], "O110": [4.1, 4.06, 0.47], "Ce112": [5.88, 9.99, 3.01]}}]}